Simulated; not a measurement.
{"formula": "Mn5V4O12", "space_group": "C2/c", "property": "effective masses", "method": {"name": "r²SCAN+U without spin–orbit coupling or phonons, as the bare bands' conductivity masses, averaged over each edge's carriers at 300 K", "program": "The DFT code and BoltzTraP2 26.3.1"}, "notes": ["A carrier's mass is the harmonic mean over directions.", "The distance to the next band is the least at one k-point, among the states within 0.1 eV of the edge.", "A density-of-states mass is that of one band with both spins which would hold as many carriers.", "The moments are held in their order, which a real crystal may have lost at 300 K. Another order, even of nearly the same energy, can halve or double a heavy mass.", "These masses can depend strongly on the U, and with the same U two codes differed by a quarter in one of our tests. Real carriers in such a crystal may hop as small polarons, which are left out.", "Coordinates of k are in the reciprocal axes of the conventional cell.", "The remaining notes are on the crystal's structure and ground state.", "In our tests on oxides, the gap in r²SCAN with a U missed measured ones by 0.5 eV on average, and was about as often too wide as too narrow.", "r²SCAN+U can choose the wrong magnetic order, or give one to a crystal that really has none."], "caution": "Some of these results are doubtful; see the notes after them.", "values": {"electron_mass_mₑ": 7.9, "electron_masses_by_direction_mₑ": {"normal to the bc plane": 3.6, "along c": 13, "along b": 40}, "electron_density_of_states_mass_mₑ": 7.5, "effective_density_of_conduction_states_at_300_K_per_cm3": 5.1e+20, "conduction_bottom_at": "near k = (0, 0.71, 0)", "distance_to_the_next_conduction_band_of_its_spin_eV": 0.0, "distance_to_the_conduction_bottom_of_the_other_spin_eV": 0.62, "hole_mass_mₑ": 14, "hole_masses_by_direction_mₑ": {"along [10−1]": 8.9, "at 26° from the normal to the bc plane": 18, "along b": 22}, "hole_density_of_states_mass_mₑ": 8.4, "effective_density_of_valence_states_at_300_K_per_cm3": 6.1e+20, "valence_top_at": "near k = (0.81, 0, −0.74)", "distance_to_the_next_valence_band_of_its_spin_eV": 0.0, "distance_to_the_valence_top_of_the_other_spin_eV": 0.05}, "structure": {"cell": {"a": 8.459, "b": 8.835, "c": 13.245, "beta": 109.04}, "sites": [["Mn", "4e", 0, 0.8827, 0.25], ["Mn", "8f", 0.1649, 0.497, 0.3337], ["Mn", "8f", 0.1625, 0.3801, 0.583], ["V", "4a", 0, 0, 0], ["V", "4c", 0.25, 0.25, 0], ["V", "8f", 0.0842, 0.2457, 0.1666], ["O", "8f", 0.0088, 0.2277, 0.0056], ["O", "8f", 0.0726, 0.4796, 0.1774], ["O", "8f", 0.1011, 0.0133, 0.1587], ["O", "8f", 0.1478, 0.2475, 0.325], ["O", "8f", 0.1872, 0.2492, 0.8424], ["O", "8f", 0.2529, 0.0201, 0.012]], "relaxed_in": "r²SCAN+U (U = 1.7 eV on Mn and 1 eV on V)", "starting_structure": "a calculated one from the Materials Project"}, "ground_state": {"method": "r²SCAN+U", "program": "dft", "energy_above_hull_meV_per_atom": 10, "magnetic_order": "ferrimagnetic"}, "notes_on_the_results": {"notes": ["HSE06 puts the conduction bottom at zone-boundary point k = (0, 1, 0), so the electrons' masses may differ from these.", "HSE06 puts the valence top at zone-boundary point k = (0, 1, 0), so the holes' masses may differ from these.", "The gap of these bands, 0.66 eV, is well under HSE06's, 1.95, but HSE06 can overstate the gaps of such compounds, so either may be the nearer."], "on_the_method": {"known_error": "We have no test on magnets or on bands as narrow as its electrons' and holes', whose masses depend strongly on the functional and the U, and whose real carriers often hop as small polarons."}}, "run_times": {"this_property": ["r²SCAN+U single point with band energies, 11 runs (42 atoms, 108 k-points, spin-polarised): from 48 s (bands at 2 k-points) to 4.0 min (bands at 160 k-points) on 16 vCPUs, summing to 24 min.", "BoltzTraP2, band interpolation and Boltzmann transport (42 atoms, 18 bands, 584 irreducible k-points): 32 s on 4 vCPUs (AMD EPYC).", "Together these used 6.5 vCPU-hours."]}}